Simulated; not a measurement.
{"formula": "HgBeSe2", "space_group": "P-4m2", "property": "elastic stiffness", "method": {"name": "r²SCAN, from the stresses under strains of about 1% with the atoms relaxed, at 0 K", "program": "dft", "known_error": "In our tests of r²SCAN on semiconductors and insulators without moments, the bulk modulus was typically 6% from the measured one (167 crystals), and the shear modulus 4%, mostly too high (57)."}, "notes": ["The constants are the independent ones, in Voigt's notation, with x along a and y in the plane of a and b.", "The first three moduli are a polycrystal's, as Hill's means of Reuss's and Voigt's bounds, and they give the sound speeds and the Debye temperature. The hydrostatic bulk modulus is a single crystal's, in the limit of zero pressure. The minimum conductivity is Cahill's estimate of what vibrations alone would carry in the same solid fully disordered, at high temperature, and isn't the crystal's.", "An elastically stable crystal can still have unstable vibrations.", "The values leave out spin–orbit coupling."], "caution": "The crystal's structure or ground state is in some doubt; see the notes after the results.", "structure": {"cell": {"a": 3.915, "c": 5.918}, "sites": [["Hg", "1a", 0, 0, 0], ["Be", "1c", 0.5, 0.5, 0.5], ["Se", "2g", 0, 0.5, 0.3015]], "relaxed_in": "r²SCAN", "starting_structure": "a calculated one from the Open Quantum Materials Database"}, "values": {"bulk_modulus_GPa": 62.8, "shear_modulus_GPa": 26.3, "young_modulus_GPa": 69.3, "poisson_ratio": 0.32, "elastically_stable": true, "elastic_constants_GPa": {"C11": 101, "C12": 30.0, "C13": 52.1, "C33": 98.5, "C44": 32.5, "C66": 17.3}, "density_g_per_cm3": 6.73, "hydrostatic_bulk_modulus_GPa": 62.4, "bulk_modulus_bounds_GPa": [62.4, 63.1], "shear_modulus_bounds_GPa": [25.2, 27.5], "universal_anisotropy_index": 0.47, "bulk_over_shear_modulus": 2.38, "young_moduli_along_x_y_z_GPa": [73.1, 73.1, 57.0], "linear_compressibilities_along_x_y_z_per_TPa": [6.23, 6.23, 3.56], "longitudinal_sound_speed_km_per_s": 3.81, "transverse_sound_speed_km_per_s": 1.98, "mean_sound_speed_km_per_s": 2.21, "debye_temperature_K": 233, "minimum_lattice_thermal_conductivity_W_per_m_K": 0.54}, "ground_state": {"method": "r²SCAN", "program": "dft", "energy_above_hull_meV_per_atom": 78, "magnetic_order": "none"}, "notes_on_the_results": {"notes": ["The remaining notes are on the crystal's structure and ground state.", "Without spin–orbit coupling, a narrow gap in r²SCAN of a compound of Sb, Te, Hg or Tl can be too wide as well as too narrow."]}, "run_times": {"this_property": ["r²SCAN relaxation in a fixed cell for the elastic constants, 2 runs (4 atoms, 576 k-points, 5 steps): 15 to 16 s each on 16 vCPUs (AMD EPYC).", "r²SCAN relaxation in a fixed cell for the elastic constants, 3 runs (4 atoms, 576 k-points): from 11 s (1 step) to 27 s (3 steps) on 4 vCPUs (AMD EPYC), summing to 56 s.", "r²SCAN single point for the elastic constants (4 atoms, 576 k-points): 8 s on 4 vCPUs (AMD EPYC).", "Together these used 13 vCPU-minutes."]}}